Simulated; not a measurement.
{"formula": "Bi2NiRuO6", "space_group": "P2_1/c", "property": "Mössbauer parameters", "of": {"nucleus": "99Ru"}, "method": {"name": "r²SCAN", "program": "dft", "known_error": "In our tests its isomer shifts missed 11 measured ones by 0.06 mm/s on average, of a range of 1.9."}, "notes": ["The parameters are for atoms at rest. Velocities are for the γ ray of 89.4 keV. They are calculated without the U, on the structure and in the magnetic order that r²SCAN+U gave. The coupling is eQVzz, for the excited level's tabulated quadrupole moment Q of +231 mb (Stone, IAEA, INDC(NDS)-0833, 2021).", "The hyperfine field rests on the calculated magnetic order, leaves out its orbital and dipolar parts, which can be as large, and isn't given as a value. In our tests on two oxides, with parallel spins, it was 0.9 and 2.9 times the measured one.", "The isomer shift is against Ru metal, from the density at the nucleus by a straight line that is fitted to the measured shifts of 11 sites. Four of those are complex ions, which we calculated in salts of our own choice. We haven't compared this nucleus's calculated couplings with measured ones.", "Spin–orbit coupling is left out, which can move the gradients at and beside Bi. In our tests it moved some heavy elements' by next to nothing, and Bi's in Bi₂Se₃ by over half.", "The gradients are those of the magnetic state, whose order, uneven filling of the orbitals or slight distortion can give a site a gradient or an asymmetry that the structure's symmetry forbids.", "The gradient at Ru depends on how its open d shell is filled, which spin–orbit coupling, left out here, can change. In our tests on four salts of Fe with nearly degenerate d orbitals, the splittings were mostly 1.6 to 3 times too large.", "The remaining notes are on the crystal's structure and ground state.", "The magnetic orders were compared without spin–orbit coupling, which is strong on Ru, and can change which is lowest.", "r²SCAN+U can choose the wrong magnetic order, or give one to a crystal that really has none."], "caution": "The crystal's structure or ground state is in some doubt; see the notes after the results.", "values": {"sites": {"Ru": {"isomer_shift_mm_per_s": -0.31, "quadrupole_coupling_mm_per_s": 0.73, "Vzz_1e21_V_per_m2": 9.43, "asymmetry": 0.16, "Vzz_axis": "towards a neighbouring O", "contact_hyperfine_field_T": null}}}, "structure": {"cell": {"a": 5.454, "b": 5.725, "c": 9.469, "beta": 123.71}, "sites": [["Bi", "4e", 0.2327, 0.0653, 0.7313], ["Ni", "2a", 0, 0, 0], ["Ru", "2d", 0.5, 0, 0.5], ["O", "4e", 0.1529, 0.0342, 0.2532], ["O", "4e", 0.1988, 0.6797, 0.0233], ["O", "4e", 0.3634, 0.22, 0.0538]], "relaxed_in": "r²SCAN+U (U = 2.4 eV on Ni)", "starting_structure": "a calculated one from the Alexandria database"}, "ground_state": {"method": "r²SCAN+U", "program": "dft", "energy_above_hull_meV_per_atom": 37, "magnetic_order": "antiferromagnetic"}, "notes_on_the_results": {"notes": ["At Ru the calculation gives a contact hyperfine field of size 35.9 T.", "By Löwdin's projections, Ru's d orbitals hold 6.27 electrons, and dxy + dx²−y² − (dxz + dyz)/2 − dz² is +0.55, with z along the axis of Vzz. These counts move charge from anions to cations, so they compare only between sites with like neighbours, and to about 0.03 electron. A positive imbalance makes Vzz more positive, but uneven p orbitals, which aren't counted, often outweigh it.", "The remaining notes are on the crystal's structure and ground state.", "The ground state's band edges weren't searched for again with spin–orbit coupling, so its gap with that may be too wide.", "The crystal has moments on Ru, which has no U, and in our tests on such compounds the gap in r²SCAN+U was typically a third of HSE06's."]}, "run_times": {"this_property": ["r²SCAN single point, 2 runs (40 atoms, spin-polarised): 24 s (18 k-points) and 2.3 min (100 k-points) on 16 vCPUs (Intel Xeon).", "r²SCAN single point with electric field gradients (40 atoms, 100 k-points, spin-polarised): 3.1 min on 16 vCPUs (Intel Xeon).", "r²SCAN single point (40 atoms, 100 k-points, spin-polarised): 2.4 min on 16 vCPUs (Intel Xeon).", "Together these used 2.2 vCPU-hours."]}}